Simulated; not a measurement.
{"formula": "Pd5Sb", "space_group": "Cmmm", "property": "optical response and colour of a metal", "method": {"name": "r²SCAN", "program": "dft", "known_error": "In our tests on 21 metals, its reflectance near 633 nm missed the measured one by 4 percentage points in the median, but by 19 to 28 in copper, TiN and AuAl₂, and in an earlier test by 38 in VN."}, "notes": ["The spectrum is that of independent particles, without local fields or spin–orbit coupling. The free electrons' damping isn't calculated, but taken as 0.1 eV. The transitions between bands are smeared by 0.1 eV, and their lifetimes, which would smooth peaks and dips, are left out.", "A reflectance is a flat surface's at normal incidence, and the colour is that of its mirror reflection in daylight. They and ε are means over polarisations. The film is free-standing and has that mean ε, and the sunlight is AM1.5G. The sphere is far smaller than the wavelength, and a value for a range is a mean over photon energy.", "The lowest plasmon is taken as the first energy at which ε₁ rises through zero with an ε₂ under 2, or under 5 if that zero is sharp."], "values": {"unscreened_plasma_energy_of_free_electrons_eV": 4.58, "least_unscreened_plasma_energy_over_polarisations_eV": 4.24, "polarisation_of_plasmon_and_onset": "along b", "lowest_plasmon_eV": null, "interband_onset_eV": null, "reflectance_percent": {"450 nm": 58, "550 nm": 60, "633 nm": 62, "650 nm": 63}, "permittivity_at_633_nm": {"ε1": -7.6, "ε2": 21}, "interband_ε2": {"0.5 eV": 87, "0.75 eV": 46, "1 eV": 48, "1.25 eV": 38, "1.5 eV": 28, "2 eV": 20, "3 eV": 11, "5 eV": 5.7}, "plasmonic_quality_−ε1/ε2_at_633_nm": 0.37, "colour_CIELAB": {"L*": 82, "a*": 1, "b*": 2, "C*": 2}, "sunlight_absorbed_by_an_opaque_piece_percent": 35, "daylight_through_a_10_nm_film_percent": 23, "width_of_hyperbolic_range_eV": 0.0, "absorption_of_a_small_sphere_in_water_um2_per_um3": {"400 to 700 nm": 17, "700 to 1350 nm": 4.2}, "mean_interband_ε2_from_800_to_2500_nm": 45}, "structure": {"cell": {"a": 4.12, "b": 11.369, "c": 4.031}, "sites": [["Pd", "2a", 0, 0, 0], ["Pd", "4i", 0, 0.3348, 0], ["Pd", "4j", 0, 0.1662, 0.5], ["Sb", "2c", 0.5, 0, 0.5]], "relaxed_in": "r²SCAN", "starting_structure": "a calculated one from the Alexandria database"}, "ground_state": {"method": "r²SCAN", "program": "dft", "energy_above_hull_meV_per_atom": 23, "magnetic_order": "none"}, "notes_on_the_results": {"notes": ["The free electrons' plasma energy is 4.58 eV (4.2 along a, 5.0 along b and 4.5 along c). The plasmon is given for light polarised along b, where the crystal conducts best. That polarisation's ε₁ first rises through zero at 7.45 eV, but with an ε₂ of 3.5 that is too damped to count as a plasmon. With such a loss a zero counts only if its width is under a fifth of its energy, and this one's width is 6.80 eV. That polarisation has no plasmon up to 24 eV.", "For light polarised along b, the ε₂ of the transitions between bands is already over 1 at 0.3 eV, the lowest energy that is looked at, so no onset is given.", "At 633 nm, depending on the polarisation, it reflects 61% along a, 66% along b and 60% along c, a contrast of 6 points.", "The absorption of a small sphere of it in water has no strong, clear peak between 0.5 and 5 eV, but rises to 74 μm² per μm³ by 5 eV. The sphere's plasmon needs ε₁ near −3.5 and a small ε₂.", "From 7.00 eV to 7.44 eV, ε₁ is negative for one polarisation and positive for another. But to count as hyperbolic it has to be larger in size than ε₂ in both, and no such range is 0.05 eV wide. Within that stretch it comes nearest at 7.23 eV, where ε is 0.24 + 3.5i along a, −0.24 + 3.7i along b and 0.13 + 3.7i along c.", "The remaining notes are on the crystal's structure and ground state.", "The crystal lies 23 meV per atom above another structure of this formula, one built by analogy with a form of Pd₅As, in space group C2/m."]}, "run_times": {"this_property": ["r²SCAN single point with independent-particle optics (6 atoms, 648 k-points, 324-point k-mesh for the optics, 109 bands, k·p interpolation between the k-points): 2.9 min on 4 vCPUs (Intel Xeon)."]}}